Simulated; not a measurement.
{"formula": "LaInWO6", "space_group": "P-31c", "property": "dielectric response", "method": {"name": "r²SCAN perturbation theory, at 0 K", "program": "dft", "known_error": "In our tests against measurements, in r²SCAN, electronic permittivities under 5, in transition metals' compounds, were typically 10% off (4 crystals), and static ones from 20 to 40 were 16% off (20, mostly measured at room temperature)."}, "notes": ["The indices and the reflectance, at normal incidence, hold well below the gap and above the vibrations, and the polarisability is by Clausius and Mossotti's relation. A single permittivity is a mean over directions, and the single index and the reflectance follow from the mean electronic permittivity. The principal indices are listed lowest first, and the birefringence is their spread.", "Tensors have x along a and y in the plane of a and b, and a Born tensor is that of the atom at its site's listed position, with a row for each direction of the field.", "The listed frequencies are harmonic, at Γ and transverse, with each degenerate set given once. Stability away from Γ wasn't calculated.", "The values leave out spin–orbit coupling.", "The remaining notes are on the crystal's structure and ground state.", "In a wide-gap oxide of Ti, V, Nb, Ta, Mo or W, the gap in r²SCAN is typically 0 to 15% below the measured edge of absorption, by our tests."], "caution": "Some of these results are doubtful; see the notes after them.", "structure": {"cell": {"a": 5.408, "c": 10.158}, "sites": [["La", "2b", 0, 0, 0], ["In", "2c", "1/3", "2/3", 0.25], ["W", "2d", "2/3", "1/3", 0.25], ["O", "12i", 0.0318, 0.3835, 0.6419]], "relaxed_in": "r²SCAN", "starting_structure": "a calculated one from the Alexandria database"}, "values": {"static_permittivity": 39.2, "electronic_permittivity": 4.48, "ionic_permittivity": 34.7, "refractive_index": 2.12, "principal_refractive_indices": [2.005, 2.172, 2.172], "birefringence": 0.167, "reflectance_below_the_gap": 0.128, "electronic_polarisability_Å3_per_formula_unit": 16.5, "static_permittivity_tensor": [[42.0, 0, 0], [0, 42.0, 0], [0, 0, 33.7]], "electronic_permittivity_tensor": [[4.72, 0, 0], [0, 4.72, 0], [0, 0, 4.02]], "born_charges_e": [{"site": "La", "mean": 4.75, "tensor": [[4.47, -0.58, 0], [0.58, 4.47, 0], [0, 0, 5.33]]}, {"site": "In", "mean": 3.3, "tensor": [[4.01, 0, 0], [0, 4.01, 0], [0, 0, 1.88]]}, {"site": "W", "mean": 7.72, "tensor": [[8.35, 0, 0], [0, 8.35, 0], [0, 0, 6.46]]}, {"site": "O", "mean": -2.63, "tensor": [[-2.38, -0.75, -0.27], [-0.78, -3.23, -1.37], [-0.1, -1.38, -2.28]]}], "infrared_active_frequencies_cm-1": [68, 80, 92, 116, 150, 228, 241, 242, 360, 405, 451, 524, 537, 547], "permittivity_that_each_adds": [2.92, 9.62, 5.07, 5.34, 0.01, 6.16, 0.2, 0.0, 1.94, 1.25, 1.55, 0.45, 0.01, 0.22], "other_optical_frequencies_cm-1": [75, 75, 100, 168, 186, 236, 249, 280, 289, 331, 382, 468, 469, 552, 559, 561, 568, 704, 787, 790], "highest_polar_longitudinal_frequency_cm-1": 702}, "ground_state": {"method": "r²SCAN", "program": "dft", "energy_above_hull_meV_per_atom": 97, "magnetic_order": "none"}, "notes_on_the_results": {"notes": ["The k-mesh may be coarse for the vibrations. It wasn't refined further, since a small error in their forces would change the static permittivity by under 4%.", "Of the 34.7 that the ions add to the mean permittivity, 9.62 comes from the vibration at 80 cm⁻¹ (kinetic energy 90% La), 6.16 from that at 228 cm⁻¹ (76% O and 13% In) and 5.34 from that at 116 cm⁻¹ (73% La and 12% O). The lowest vibration that adds 0.1 or more is at 68 cm⁻¹ (65% In and 28% W), and adds 2.92. The polar vibrations' mean frequency, weighted by what each adds and taken over inverse squares, is 103 cm⁻¹.", "The lowest optical vibration's kinetic energy is 65% In and 28% W, and the highest one's 100% O.", "The structure's symmetry forbids piezoelectricity."]}, "run_times": {"this_property": ["r²SCAN DFPT Γ-point phonons, permittivity and Born charges with their ground state (18 atoms, 48 k-points, further k-points of its own for the field's response): 33 s on 16 vCPUs (AMD EPYC)."]}}